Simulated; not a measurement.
{"property": "migration barrier of a dopant or an impurity", "host": "HfO2", "host_structure": "monoclinic", "guest": "Na", "defect": "interstitial Na", "charge": 1, "unpaired_electrons": 0, "choice_of_charge": "Only this charge was tried. It needn't be the stable one at a given Fermi level.", "definition": "The highest point of the lowest path that was found on which the guest can travel without end in at least one direction, counted from the defect's lowest form (a form is a relaxed local minimum), at a fixed charge and spin. As for diffusion in equilibrium, the path needn't pass through that form, though a guest that starts there has to get out of it first. The guest may take a host atom's site while that atom stays beside it (within 3.3 Å for the lowest form, unless the path has a lower one, and about 4.7 Å on the way, or 0.3 Å more in the larger cell). It leaves out the energy to form the defect, and any trapping at others.", "method": "Plane-wave PAW DFT in our DFT code, on the host's r²SCAN lattice, with the supercell fixed and all atoms free. Forms were relaxed from many starts and joined by climbing-image elastic bands, in r²SCAN at 420 eV, in 96 sites with one mean-value k-point. The search then went on from its low forms and hops in 240 sites with the Γ point. In all it took 118 relaxations and 74 bands in r²SCAN. r²SCAN's barrier is from single points on the deciding structures, at 520 eV with one mean-value k-point. HSE06's adds to each of those the change from r²SCAN to HSE06 in the 96-site cell, where both relaxed the forms and the bands. HSE06 had no search of its own. The barrier has no spin polarisation. Single points at 420 eV, with the searches' k-points, then tested the lowest form and the highest saddle against r²SCAN's triplet and, if that lay under 2.5 eV above, against a start with opposite spins. Warnings about magnetism can come from those. A charged cell has a uniform background, and no correction, which would nearly cancel in a barrier. There is no zero-point, thermal, spin–orbit or added dispersion term.", "known_errors": "Against measured barriers of interstitials, r²SCAN missed 13 in covalent semiconductors, mostly silicon, by 0.11 eV on average (at worst 0.75 too low); 5 of H, Li and He in TiO₂, SnO₂ and In₂O₃ by 0.42 eV on average (at worst 1.15 too low); and 10 loosely measured ones, most in nitrides, by 0.43 eV on average (at worst 1.15 too low). HSE06 did about as well. None was of a halogen or in HfO₂, ZrO₂ or Al₂O₃, and a measured barrier can include trapping or be along a harder direction. The search can miss a lower form or path. A second one, with other random starts and twice the effort, moved 3 of 97 barriers by over 0.1 eV. VASP, on the same structures, came within 0.02 eV of 18 r²SCAN barriers of closed-shell defects in hosts with a gap, on average, and 0.11 at worst.", "migration_barrier_eV": {"r2SCAN": 2.66, "HSE06": 2.69}, "r2SCAN_barrier_is_for_travel": "within the (-1 0 2) plane", "directions": {"about": "These are r²SCAN's as relaxed, and those by extent count from form A. Directions and planes are in the conventional cell, and stand for their equivalents, which together may span more dimensions than one path does. All but the lowest had a lighter search, and so are upper bounds.", "r2SCAN_barriers_by_extent_of_travel_eV": {"within the (-1 0 2) plane": 2.66, "in all three dimensions": 2.86}}, "path": {"about": "Structures and energies here are r²SCAN's as relaxed, before the final single points, and energies count from form A. A letter stands for all of a form's copies by symmetry, and a hop may be taken either way. Up to five of the lowest forms are listed, with those on the path. Other atoms than those named may lie well off their sites.", "forms": {"A": {"r2SCAN_energy_eV": 0.0, "is": "Na between the sites. Nearest to the guest are 5 O at 2.04 to 2.22 Å and 1 Hf at 2.44 Å."}, "B": {"r2SCAN_energy_eV": 1.63, "is": "Na 0.7 Å from a site of Hf, with a displaced Hf atom 2.4 Å from it. Nearest to the guest are 3 O at 2.07 to 2.08 Å, 3 O at 2.35 to 2.56 Å and 1 Hf at 2.42 Å."}, "C": {"r2SCAN_energy_eV": 2.22, "is": "Na between the sites. Nearest to the guest are 5 O at 1.98 to 2.39 Å and 1 Hf at 2.42 Å."}, "D": {"r2SCAN_energy_eV": 2.27, "is": "Na between the sites. Nearest to the guest are 5 O at 2.05 to 2.28 Å and 1 O at 2.49 Å."}, "E": {"r2SCAN_energy_eV": 2.37, "is": "Na between the sites. Nearest to the guest are 6 O at 2.05 to 2.46 Å and 1 Hf at 2.51 Å."}}, "hops": [{"hop": 1, "between": ["A", "E"], "largest_moves": "Hf by 1.5 Å", "r2SCAN_energies_along_it_eV": [0.0, 0.34, 1.65, 2.66, 2.37], "is_the_highest": true}, {"hop": 2, "between": ["E", "B"], "largest_moves": "Na by 2.5 Å", "r2SCAN_energies_along_it_eV": [2.37, 2.49, 2.65, 2.43, 2.06, 1.74, 1.63]}, {"hop": 3, "between": ["D", "B"], "largest_moves": "Na by 2.1 Å", "r2SCAN_energies_along_it_eV": [2.27, 2.34, 2.27, 2.02, 1.73, 1.63]}, {"hop": 4, "between": ["A", "D"], "largest_moves": "Hf by 1.5 Å and Na by 1.2 Å", "r2SCAN_energies_along_it_eV": [0.0, 0.26, 1.47, 2.53, 2.34, 2.27]}], "a_sequence_of_hops_that_repeats": [1, 2, 3, 4], "at_the_highest_saddle": "Nearest to the guest are 6 O at 2.06 to 2.54 Å and 1 Hf at 2.50 Å."}, "r2SCAN_as_relaxed_by_sites_in_the_supercell_eV": {"96": 2.74, "240": 2.66, "96, for the larger cell's form and saddle": 2.75}, "structures": {"about": "The cells are the host's r²SCAN ones. The atoms are those within 4.5 Å of the guest, in Å from it, as r²SCAN relaxed them. The saddle needn't lie beside the lowest form.", "space_group": "P2_1/c (14)", "conventional_cell_ang": [[5.114, 0.0, 0.0], [0.0, 5.182, 0.0], [-0.871, 0.0, 5.223]], "supercell_ang": [[-3.373, 10.363, -10.446], [3.373, 10.363, 10.446], [14.471, 0.0, 5.223]], "lowest_form": ["Na 0.00 0.00 0.00", "O -1.08 -1.61 0.62", "O -0.54 1.15 1.60", "O 1.83 -1.06 -0.45", "O 0.03 1.90 -1.11", "O -0.51 -0.66 -2.06", "Hf 1.33 0.45 -2.00", "Hf -2.32 -0.02 1.35", "O 2.31 1.44 -0.20", "O 1.34 -1.11 2.16", "Hf 0.76 2.64 0.82", "Hf 0.73 -2.69 0.83", "Hf -1.74 -2.20 -1.36", "O -2.80 1.43 -0.14", "Hf 2.98 -0.02 1.23", "O 1.85 1.54 2.42", "O -0.01 -3.26 -1.07", "Hf 0.28 0.43 3.43", "O -3.33 -1.06 -0.36", "O -1.46 -0.65 3.18", "Hf -1.71 3.00 -1.37", "O -0.97 3.67 0.52", "O 0.46 1.07 -3.76", "O -2.36 1.52 -2.77", "O 2.29 -1.12 -3.06", "Hf -1.29 -0.03 -3.97", "Hf 3.40 -2.18 -1.38", "O -2.85 -1.14 -2.98", "O 2.82 1.58 -2.85", "Hf -3.95 0.41 -1.79", "O -3.28 1.52 2.48", "O 2.31 -3.73 -0.16", "O 4.13 -1.54 0.53", "O -0.43 -4.17 1.52"], "highest_saddle": ["Na 0.00 0.00 0.00", "O -1.40 1.40 0.56", "O -0.66 -1.34 1.46", "O 1.88 0.69 -0.62", "O -0.63 0.45 -2.13", "O -0.11 -2.07 -1.18", "Hf 1.21 -0.68 -2.08", "O 1.21 0.86 2.06", "Hf -2.50 -0.28 1.23", "O 2.20 -1.73 -0.27", "Hf -0.06 2.40 1.61", "Hf 0.63 -2.83 0.72", "Hf 2.88 -0.18 1.09", "Hf -1.84 2.02 -1.47", "O -0.15 3.00 -1.09", "O 1.72 -1.76 2.34", "O -1.53 0.48 2.99", "O -2.95 -1.68 -0.25", "Hf 0.17 -0.69 3.34", "O -3.50 0.83 -0.47", "O 2.15 0.91 -3.19", "Hf -1.83 -3.19 -1.46", "O -1.09 -3.87 0.41", "Hf 3.25 2.00 -1.45", "O 0.34 -1.28 -3.86", "O -2.49 -1.72 -2.86", "O 4.05 1.33 0.44", "Hf -1.40 -0.17 -4.06", "O 2.35 3.59 -0.36", "O 2.71 -1.78 -2.94", "O -2.97 0.94 -3.09"]}, "warnings_in_any_run_including_those_set_aside": {"cutoff_below_recommended": "The cutoff of 420 eV is below the recommended 500 eV.", "changed_orbitals": "An atom's p, d or f electrons moved to other orbitals or atoms between two SCF runs.", "neb_end_point": "The first end point is at least 2.192 eV higher than another geometry on the same side of the energy maximum, so the barrier from this end point is underestimated.", "lost_moment": "An atom or the cell lost its initial magnetic moment."}, "run_times": ["a first look at one charge, with several r²SCAN relaxations side by side, in our DFT code (97 atoms): 352 s on 16 vCPUs (AMD EPYC).", "a stretch of the search, which is many r²SCAN relaxations and elastic bands, in our DFT code, 3 runs (97 to 241 atoms): 4,494 to 6,843 s each on 16 vCPUs (AMD EPYC).", "r²SCAN single point, in our DFT code, 2 runs (97 atoms): 35 to 43 s each on 16 vCPUs (AMD EPYC).", "r²SCAN single point, at the higher cutoff and on the finer mesh, in our DFT code, 5 runs (241 atoms): 102 to 142 s each on 16 vCPUs (AMD EPYC).", "relaxations in r²SCAN and then in HSE06, in our DFT code (97 atoms): 136 s on 16 vCPUs (AMD EPYC).", "elastic bands in r²SCAN and then in HSE06, with their ends' relaxations, in our DFT code, 4 runs (97 atoms): 421 to 594 s each on 16 vCPUs (AMD EPYC).", "HSE06 single point, in our DFT code (97 atoms): 109 s on 16 vCPUs (AMD EPYC).", "r²SCAN single points that test a closed shell against spin-polarised states, in our DFT code, 3 runs (97 to 241 atoms): 93 to 315 s each on 16 vCPUs (AMD EPYC)."]}